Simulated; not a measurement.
{"formula": "Cu3VTeS3", "space_group": "R3m", "property": "second-order optical susceptibility", "method": {"name": "r²SCAN perturbation theory to third order, for the electrons at low frequency with the ions held", "program": "The DFT code, with our own scripts for the figures over directions", "known_error": "In our tests on CdTe, ZnGeP₂, GaAs and ZnO, whose gaps in r²SCAN are under 1.5 eV, the largest entries were 1.2, 1.2, 1.35 and 3.2 times those measured with infrared light (ZnO's by Zu et al., arXiv:2304.14532), and a smaller entry was far rougher."}, "notes": ["The response has local fields but no excitons, and keeps r²SCAN's own gap, which is about 0.9 eV on its k-mesh, though a mesh can miss the band edges.", "d is half of χ⁽²⁾, in Voigt's notation with x along a and z along c. Symmetry, and Kleinman's at low frequency, gives the entries that aren't listed, and all change sign in the inverted crystal.", "A powder's d is Kurtz and Perry's root mean square over orientations, which ignores phase matching. The largest d is a size, without its sign.", "Copper's filled 3d levels lie too high in r²SCAN, which often makes the gap far too narrow, so the electrons' response may be several times too large.", "The values leave out spin–orbit coupling.", "The remaining notes are on the crystal's structure and ground state.", "r²SCAN puts Cu's and Ag's filled d levels too high, so such a compound's gap is typically 0.6 to 1.1 eV too narrow, and can close."], "structure": {"cell": {"a": 7.944, "c": 9.149}, "sites": [["Cu", "9b", 0.1622, 0.8378, 0], ["V", "3a", 0, 0, 0.1691], ["Te", "3a", 0, 0, 0.448], ["S", "9b", 0.1829, 0.8171, 0.7537]], "relaxed_in": "r²SCAN", "starting_structure": "a calculated one, made by putting other elements into a structure from the Materials Project or the Crystallography Open Database and relaxing it with the learned potential PET-OMat"}, "values": {"powder_d_pm_per_V": 20.8, "largest_d_with_pump_and_harmonic_polarised_alike_pm_per_V": 26.3, "light_polarised_for_that_d": "at θ = 52° from z and φ = −30° from x", "d_pm_per_V": {"d31": -18.9, "d33": -12.1, "d22": -3.68}, "refractive_indices_for_light_polarised": {"across c": 2.769, "along c": 2.825}, "miller_ratio_pm_per_V": 0.067}, "ground_state": {"method": "r²SCAN", "program": "dft", "energy_above_hull_meV_per_atom": 0, "magnetic_order": "none"}, "notes_on_the_results": {"notes": ["Miller's ratio is the powder's d over the cube of the mean linear susceptibility. The run bounds its own numerical error at 0.05 pm/V in an entry of d."]}, "run_times": {"this_property": ["r²SCAN DFPT Raman tensors and χ⁽²⁾ with their ground state (8 atoms, 4×4×4 k-mesh, further k-points of its own for the field's response): 59 s on 16 vCPUs (AMD EPYC)."]}}